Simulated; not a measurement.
{"formula": "V6Al2C", "space_group": "Immm", "property": "phonon-limited electrical resistivity", "method": {"name": "An attempt at harmonic phonons and their coupling to each spin's electrons by linear response in PBEsol, without spin–orbit coupling", "program": "dft", "known_error": "It leaves out magnons and disorder of the spins, and in our tests it gave 0.24 to 0.79 times the measured resistivities of seven magnets that are ordered at 300 K, and Fe's current a polarisation of 21%, against 77% measured in a film (arXiv:2412.20531)."}, "notes": ["It's in PBEsol since we don't run r²SCAN's linear response on magnets."], "caution": "The crystal's structure or ground state is in some doubt; see the notes after the results.", "structure": {"cell": {"a": 5.649, "b": 5.964, "c": 6.934}, "sites": [["V", "4i", 0, 0, 0.284], ["V", "8n", 0.2589, 0.2432, 0], ["Al", "4j", 0.5, 0, 0.2668], ["C", "2a", 0, 0, 0]], "relaxed_in": "r²SCAN", "starting_structure": "a calculated one from the Alexandria database"}, "values": {"resistivity_300K_microohm_cm": null}, "ground_state": {"method": "r²SCAN", "program": "dft", "energy_above_hull_meV_per_atom": 90, "magnetic_order": "antiferromagnetic", "kind_of_order_is_decided_in_this_method": false}, "notes_on_the_results": {"notes": ["No value is given. PBEsol loses its moments, so the response would be of another state than the ground state's. Either state may be the real one.", "The remaining notes are on the crystal's structure and ground state.", "The magnetic order is undecided, since the lowest states are too close to rank with confidence. DFT often gives a metal weak moments that the real one lacks, so this one's may not be real."]}, "run_times": {"this_property": ["PBEsol single point, 2 runs (9 atoms, spin-polarised): 20 s (96 k-points) and 94 s (9×9×9 k-mesh) on 4 vCPUs (Intel Xeon).", "PBEsol relaxation, 2 runs (9 atoms, 7×7×7 k-mesh): 24 s (4 steps) and 34 s (7 steps) on 4 vCPUs (Intel Xeon).", "PBEsol relaxation (9 atoms, 9×9×9 k-mesh, 4 steps): 8 s on 16 vCPUs (AMD EPYC).", "Together these used 14 vCPU-minutes."]}}